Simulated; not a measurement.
{"formula": "Dy4Ni10Ga21", "space_group": "C2/m", "property": "Bader charges", "method": {"name": "r²SCAN, with Bader's analysis of the density", "program": "our DFT code", "known_error": "In our tests on ten compounds of lanthanides with 4f in the core, our DFT code's charge on the lanthanide was 0.03 to 0.08 e higher than VASP's, and no other element's differed by more."}, "notes": ["Sites are numbered by element in the order of the structure's list, and are given only where an element's atoms differ by 0.05 e or more.", "A Bader charge is not an oxidation state: in a salt it's usually smaller, and in an alloy it also counts how the atoms share the space.", "Our own script averages the atoms' charges, and gives any maximum of the density on a bond between two like atoms of a non-metal or metalloid to those atoms.", "Electrons between the atoms, as in an electride, count as an atom's unless the density has a maximum there.", "The remaining notes are on the crystal's structure and ground state.", "Dy is calculated as trivalent, with its 4f electrons held in the core, so their moment and levels are left out. Its PAW file is pslibrary's, regenerated with an added f projector that was set by agreement with VASP."], "values": {"mean_charges_e": {"Dy": 1.5, "Ni": -0.64, "Ga": 0.02}, "charges_of_unlike_sites_e": {"Ni1": -0.62, "Ni2": -0.62, "Ni3": -0.73, "Ni4": -0.64, "Ni5": -0.58, "Ga1": 0.13, "Ga2": -0.15, "Ga3": 0.14, "Ga4": -0.13, "Ga5": 0.0, "Ga6": -0.11, "Ga7": -0.16, "Ga8": -0.03, "Ga9": 0.2, "Ga10": 0.19, "Ga11": 0.18}, "mean_basin_volumes_Å3": {"Dy": 15.6, "Ni": 14.2, "Ga": 15.3}}, "structure": {"cell": {"a": 20.736, "b": 4.049, "c": 15.282, "beta": 124.86}, "sites": [["Dy", "4i", 0.2709, 0, 0.6772], ["Dy", "4i", 0.3805, 0, 0.1674], ["Ni", "4i", 0.0015, 0, 0.6848], ["Ni", "4i", 0.153, 0, 0.3894], ["Ni", "4i", 0.2508, 0, 0.8854], ["Ni", "4i", 0.3683, 0, 0.3964], ["Ni", "4i", 0.4761, 0, 0.8941], ["Ga", "2a", 0, 0, 0], ["Ga", "4i", 0.04, 0, 0.8687], ["Ga", "4i", 0.1017, 0, 0.4984], ["Ga", "4i", 0.1131, 0, 0.204], ["Ga", "4i", 0.1261, 0, 0.694], ["Ga", "4i", 0.2032, 0, 0.0033], ["Ga", "4i", 0.2528, 0, 0.2062], ["Ga", "4i", 0.2994, 0, 0.4971], ["Ga", "4i", 0.3831, 0, 0.9472], ["Ga", "4i", 0.4348, 0, 0.7044], ["Ga", "4i", 0.4946, 0, 0.41]], "relaxed_in": "r²SCAN", "starting_structure": "a calculated one from the Materials Project"}, "ground_state": {"method": "r²SCAN", "program": "our DFT code", "energy_above_hull_meV_per_atom": 9, "magnetic_order_without_4f_moments": "none"}, "run_times": {"this_property": ["Our DFT code, r²SCAN single point with Bader charges (35 atoms, 192 k-points): 82 s on 16 vCPUs (AMD EPYC)."]}}